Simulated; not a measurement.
{"material": "amorphous Sb₅₉Si₈Te₂₈Se₅", "family": "infrared chalcogenide glasses", "design": {"base": "Sb", "second": "Te", "second_percent": 28, "third": "Se", "third_percent": 5, "fourth": "Si", "fourth_percent": 8}, "nominal_atomic_percent": {"Sb": 59.0, "Se": 5.0, "Si": 8.0, "Te": 28.0}, "method": "One cell of this glass, which learned potentials quenched from the melt and DFT then relaxed. One cell's values scatter about the glass's. The melts were cooled under a load, which was chosen to bring six trial glasses near their measured densities. So fast a quench leaves more disorder than a real glass has, and the composition may really crystallise or unmix. VASP then calculated the cells in r²SCAN+rVV10 at one k-point, without spin. A cell counts as relaxed if no force is over 0.15 eV/Å. A learned potential proposes how the ions follow a strain or a field, and directions in which it slides are pinned. That can leave one cell's modulus a fifth too high. The moduli are Voigt's averages, an upper bound. Neighbours are counted within 0.4 Å of the sum of their covalent radii but not across four-membered rings, and their means are over the atoms. The mean bond length averages each kind of bond's median. The formation energy is from the elements' crystals and molecules, whose runs had their own cutoff and k-meshes, with no correction. The electrons' responses are plain r²SCAN's. The spectrum is of independent electrons on a finer mesh, with the empty bands raised by HSE06's shift. Tauc's line is fitted where α is 100,000 to 400,000 per cm. The index is at 1550 nm, from that spectrum alone. The index leaves out the defects' absorption, below the Tauc gap or under 0.25 eV in r²SCAN. A nearly gapless cell's index can be a fifth from the others'.", "check_against_measurements": {"summary": "Against measurements on chalcogenide films and glasses, this method's mean error, and its root-mean-square error in a change, were: density 3% low and 4% (32 cases, and 1 with no value); Young's modulus 14% low and 20% (32 cases); index 7% high and 11% (18 cases); dielectric constant κ 4% high and 24% (8 cases, and 2 with no value); Tauc gap 22% low and 29% (27 cases). Over amorphous materials of all sorts, they were 1% high and 2% for 50 bond lengths, and 1% high and 13% for 53 coordination numbers. Between like materials the Tauc gap did no better than predicting no change. There were too few cases to judge dielectric constant κ. No formation energy or thermal conductivity was compared.", "properties": {"density": {"bar": "met", "least_change_taken_as_resolved": "10%"}, "Young's modulus": {"bar": "missed, with an error in a change of 20%, against a bar of 13% and 44% for predicting no change", "least_change_taken_as_resolved": "22%"}, "refractive index": {"bar": "missed, with an error in a change of 11%, against a bar of 3.5% and 22% for predicting no change", "least_change_taken_as_resolved": "13%"}, "mean bond length": {"bar": "missed, with an error in a change of 2.7% among films, against a bar of 2% and 22% for predicting no change", "least_change_taken_as_resolved": "4%"}, "mean coordination number": {"bar": "missed, with an error in a change of 13% (15% among films), against a bar of 10% and 69% for predicting no change", "least_change_taken_as_resolved": "17%"}}, "failed": {"Tauc gap, between like materials": "an error in a change of 29%, against a bar of 9% and 24% for predicting no change"}}, "atoms_in_the_cell": {"Sb": 60, "Se": 5, "Si": 8, "Te": 28}, "density_g_per_cm3": 5.743, "youngs_modulus_gpa": 28.672, "mean_coordination": 2.931, "mean_bond_length_angstrom": 2.825, "formation_energy_ev_per_atom": 0.058, "bulk_modulus_gpa": 21.591, "shear_modulus_gpa": 11.211, "failures": [], "structure_from_the_learned_potential": {"cubic_cell_side_angstrom": 14.715, "positions_angstrom": {"Sb": [[10.837, 5.565, 12.398], [2.217, 2.856, 9.431], [12.822, 7.406, 8.825], [3.677, 5.865, 9.762], [12.677, 2.809, 3.366], [4.316, 6.673, 13.576], [11.639, 14.048, 1.224], [8.066, 5.15, 6.499], [2.371, 4.509, 13.014], [0.791, 6.797, 1.038], [10.599, 4.169, 0.262], [5.612, 0.107, 11.545], [8.304, 13.643, 13.261], [11.962, 10.192, 11.507], [9.637, 7.492, 5.691], [2.487, 5.853, 5.707], [0.025, 4.732, 9.135], [9.5, 11.56, 0.151], [2.732, 12.414, 3.967], [7.999, 5.333, 1.012], [0.341, 9.196, 14.033], [11.462, 6.746, 1.683], [1.498, 1.716, 5.045], [8.089, 12.547, 2.521], [8.401, 9.033, 14.195], [1.655, 2.843, 0.611], [12.555, 1.063, 7.598], [7.052, 13.383, 9.005], [11.983, 14.316, 12.411], [5.937, 7.352, 8.754], [13.678, 8.273, 2.716], [11.392, 10.694, 3.772], [3.118, 14.241, 10.193], [3.013, 11.303, 10.537], [1.588, 7.016, 8.175], [7.425, 0.214, 1.041], [11.114, 13.68, 9.679], [5.126, 6.379, 2.775], [10.456, 13.504, 3.816], [1.703, 13.8, 6.347], [14.294, 1.298, 11.807], [4.799, 13.736, 0.623], [4.011, 1.252, 13.678], [6.405, 13.546, 4.874], [10.049, 1.803, 2.762], [6.333, 2.159, 3.786], [13.83, 3.107, 6.057], [2.771, 8.148, 2.646], [7.947, 5.447, 9.432], [11.147, 5.465, 4.291], [14.044, 0.477, 2.288], [12.516, 8.876, 6.332], [8.694, 13.121, 6.577], [14.517, 5.438, 12.013], [12.359, 11.207, 0.976], [9.269, 1.209, 9.726], [6.17, 2.478, 6.703], [3.215, 3.251, 6.732], [8.511, 4.045, 3.605], [3.195, 8.137, 11.405]], "Se": [[5.919, 3.2, 14.331], [2.68, 10.428, 13.99], [11.633, 11.144, 7.662], [4.019, 10.749, 8.156], [9.161, 11.869, 10.299]], "Si": [[7.263, 3.565, 12.575], [13.847, 11.428, 4.113], [0.65, 7.879, 11.834], [6.164, 10.91, 8.883], [9.787, 10.331, 8.635], [3.815, 8.765, 0.359], [9.064, 7.642, 1.599], [14.04, 9.131, 10.359]], "Te": [[0.417, 11.619, 1.95], [4.806, 14.606, 7.328], [8.035, 8.67, 3.642], [6.186, 3.242, 10.302], [11.658, 8.131, 13.541], [0.777, 4.335, 2.862], [6.594, 9.309, 10.798], [13.758, 13.794, 5.101], [9.128, 1.279, 6.781], [13.67, 2.366, 14.556], [6.007, 9.88, 0.964], [0.436, 11.194, 9.354], [13.81, 6.484, 4.935], [11.748, 2.683, 9.829], [9.429, 2.302, 12.852], [5.182, 6.856, 5.597], [3.59, 0.176, 2.959], [7.772, 10.052, 7.052], [13.61, 12.012, 12.939], [4.079, 3.76, 2.965], [10.819, 4.612, 7.154], [0.439, 10.057, 5.753], [0.368, 0.572, 8.892], [7.936, 6.066, 12.57], [5.106, 11.099, 4.823], [1.661, 14.183, 12.713], [10.124, 8.047, 9.689], [5.888, 12.206, 12.676]]}}, "structure_relaxed_by_dft": {"cubic_cell_side_angstrom": 14.925, "positions_angstrom": {"Sb": [[11.133, 5.685, 12.68], [2.295, 3.01, 9.597], [13.097, 7.636, 8.903], [3.797, 6.052, 9.777], [12.594, 2.755, 3.465], [4.356, 6.614, 13.608], [11.658, 14.168, 1.14], [8.515, 5.168, 6.752], [2.331, 4.524, 13.138], [0.749, 6.922, 1.017], [10.647, 4.073, 0.347], [5.713, 0.034, 11.829], [8.554, 13.534, 13.606], [12.181, 10.33, 11.682], [9.771, 7.61, 5.739], [2.397, 5.875, 5.692], [0.058, 4.877, 9.284], [9.626, 11.483, 0.355], [2.8, 12.463, 4.098], [8.073, 5.358, 1.131], [0.431, 9.359, 14.236], [11.629, 6.76, 1.624], [1.418, 1.612, 5.037], [8.089, 12.622, 2.764], [8.459, 9.058, 14.432], [1.527, 2.891, 0.546], [12.859, 1.158, 7.895], [7.193, 13.713, 9.093], [12.216, 14.435, 12.478], [6.108, 7.569, 8.78], [13.769, 8.386, 2.684], [11.62, 10.85, 3.736], [3.179, 14.497, 10.575], [3.111, 11.524, 10.664], [1.645, 7.098, 8.201], [7.487, 14.904, 1.102], [11.294, 13.882, 9.752], [5.122, 6.389, 2.854], [10.588, 13.612, 3.78], [1.643, 13.954, 6.397], [14.471, 1.309, 11.946], [4.828, 13.825, 0.639], [4.147, 1.236, 13.968], [6.668, 13.974, 4.953], [9.961, 1.762, 2.694], [6.174, 2.194, 3.992], [13.965, 3.043, 6.039], [2.811, 8.212, 2.538], [8.025, 5.607, 9.701], [11.238, 5.569, 4.295], [14.019, 0.56, 2.109], [12.663, 9.087, 6.381], [8.91, 13.584, 6.727], [14.756, 5.609, 12.161], [12.564, 11.39, 0.882], [9.546, 1.323, 9.932], [5.802, 2.588, 6.91], [2.972, 3.271, 6.786], [8.477, 3.961, 3.712], [3.287, 8.258, 11.52]], "Se": [[6.086, 3.187, 14.58], [2.836, 10.416, 14.112], [11.823, 11.35, 7.714], [4.112, 11.161, 8.212], [9.352, 12.062, 10.365]], "Si": [[7.468, 3.484, 12.838], [14.061, 11.645, 4.109], [0.723, 8.055, 11.991], [6.314, 11.239, 8.829], [9.961, 10.534, 8.692], [3.949, 8.719, 0.261], [9.212, 7.68, 1.643], [14.316, 9.342, 10.515]], "Te": [[0.411, 11.987, 1.948], [4.824, 14.901, 7.633], [8.113, 8.7, 3.687], [6.369, 3.376, 10.532], [11.943, 8.243, 13.724], [0.518, 4.332, 2.769], [6.705, 9.593, 10.751], [13.928, 13.921, 5.261], [9.325, 1.516, 6.998], [13.723, 2.416, 14.722], [6.101, 9.89, 0.96], [0.574, 11.335, 9.429], [13.859, 6.596, 4.907], [12.002, 2.792, 10.11], [9.566, 2.129, 13.191], [5.046, 6.921, 5.664], [3.687, 0.008, 3.061], [7.976, 10.359, 7.037], [13.879, 12.173, 13.062], [4.007, 3.808, 2.99], [11.235, 4.874, 7.276], [0.412, 10.103, 5.691], [0.479, 0.671, 9.09], [8.207, 6.0, 12.839], [5.301, 11.48, 5.037], [1.646, 14.528, 13.103], [10.406, 8.245, 9.751], [6.058, 12.34, 12.923]]}}, "run_times": ["melt and quench on a learned NEP in LAMMPS, and an anneal on PET-MAD-S 1.6, 6 runs (99 to 101 atoms): 1,086 to 1,362 s each on 4 vCPUs (AMD EPYC).", "r²SCAN+rVV10 relaxation in VASP, 6 runs (99 to 101 atoms): 701 to 1,538 s each on 16 vCPUs (AMD EPYC, Intel Xeon).", "r²SCAN response to a field in VASP, with no result, 2 runs: 64 to 138 s each on 16 vCPUs (AMD EPYC, Intel Xeon).", "r²SCAN+rVV10 elastic constants in VASP, 6 runs (99 to 101 atoms): 899 to 1,795 s each on 16 vCPUs (AMD EPYC, Intel Xeon).", "HSE06 levels in VASP, 4 runs (99 to 101 atoms): 141 to 233 s each on 16 vCPUs (AMD EPYC, Intel Xeon).", "r²SCAN optical spectrum in VASP, 4 runs (99 to 101 atoms): 656 to 1,060 s each on 16 vCPUs (AMD EPYC, Intel Xeon).", "r²SCAN response to a field in VASP, 2 runs (99 to 101 atoms): 4,231 to 22,756 s each on 16 vCPUs (AMD EPYC, Intel Xeon)."]}